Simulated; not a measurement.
{"formula": "CsW3Br3Cl4", "space_group": "P-31c", "property": "band gap", "method": {"name": "HSE06, without phonons or spin–orbit coupling, but for the values that name the coupling", "program": "dft", "known_error": "We have no test on such crystals, and in our tests on other compounds of early transition metals HSE06 was usually wider than the measured gap, mostly an edge of absorption, by 0.4 to 1.0 eV."}, "notes": ["HSE06's band edges were sought on its k-mesh, at points where the ground state's bands lie at or near their edges, and where its own levels pointed to a narrower gap. So a place that symmetry doesn't fix is usually taken from those bands, and is only rough.", "Coordinates of k are in the reciprocal axes of the conventional cell.", "The remaining notes are on the crystal's structure and ground state.", "A U works against bonds between atoms of Mo or W, and favours moments in their place. There are such bonds in this crystal, whose energy above the hull may therefore be much too high, unless the competing phases have them too."], "caution": "The crystal's structure or ground state is in some doubt; see the notes after the results.", "values": {"band_gap_eV": 4.19, "gap_type": "indirect, but nearly direct", "valence_top_at": "near k = (0.62, −0.31, 0.39)", "conduction_bottom_at": "L", "least_direct_gap_eV": 4.21, "least_direct_gap_at": "L", "band_gap_with_spin_orbit_eV": 4.06}, "structure": {"cell": {"a": 10.037, "c": 14.723}, "sites": [["Cs", "2b", 0, 0, 0], ["Cs", "2c", "1/3", "2/3", 0.25], ["W", "12i", 0.1824, 0.517, 0.6778], ["Br", "12i", 0.0426, 0.3522, 0.0836], ["Cl", "4f", "1/3", "2/3", 0.5421], ["Cl", "12i", 0.0454, 0.3734, 0.8212]], "relaxed_in": "r²SCAN+U+rVV10 (U = 3 eV on W)", "starting_structure": "a measured one from the Crystallography Open Database"}, "ground_state": {"method": "r²SCAN+U+rVV10", "program": "dft", "energy_above_hull_meV_per_atom": 239, "band_gap_eV": 3.67, "band_gap_with_spin_orbit_eV": 3.37, "magnetic_order": "none"}, "notes_on_the_results": {"notes": ["At their nearest, the two edges' k-points lie 0.20 Å⁻¹ apart.", "HSE06 with spin–orbit coupling wasn't run, since it would probably need more memory than a run is given here.", "The gap with spin–orbit coupling is HSE06's, less the 0.13 eV that the coupling takes from the gap in r²SCAN on this structure.", "The remaining notes are on the crystal's structure and ground state.", "The crystal's relaxation began in space group P31c with 44 atoms in the primitive cell, and ended within 0.03 Å of the higher symmetry of space group P-31c.", "The lowest calculated mixture of competing phases rests on the fitted energy of W, with which that metal's compounds are usually off by 0.1 eV for each of its atoms, and seldom by over 0.3. Alloys and other metal-rich compounds of W are left out in r²SCAN+U+rVV10, and one of them might lower the mixture.", "The ground state's band edges weren't searched for again with spin–orbit coupling, so its gap with that may be too wide."]}, "run_times": {"this_property": ["HSE06 single point with band energies (44 atoms, 3 k-points, bands at 4 k-points): 94 s on 32 vCPUs (AMD EPYC).", "r²SCAN single point (44 atoms, 12 k-points): 40 s on 4 vCPUs (AMD EPYC).", "r²SCAN single point (44 atoms, 48 k-points): 19 s on 16 vCPUs (AMD EPYC).", "r²SCAN single point with band energies, 3 runs (44 atoms, 12 k-points): from 28 s (bands at 12 k-points) to 58 s (bands at 31 k-points) on 16 vCPUs (AMD EPYC), summing to 2.1 min.", "r²SCAN+SOC single point with band energies (44 atoms, 12 k-points, with a search for the band edges over many further k-points): 73 s on 16 vCPUs (AMD EPYC).", "Together these used 1.8 vCPU-hours.", "Of these, the runs added for a hybrid functional (methods run: HSE06) used 50 vCPU-minutes.", "Of these, the runs added for a study of the band edges with spin–orbit coupling (methods run: r²SCAN, r²SCAN+SOC) used 61 vCPU-minutes.", "A calculation may also rest on runs that weren't added for it."]}}